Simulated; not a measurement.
{"formula": "Ca5Bi3O12", "space_group": "P-62m", "property": "surface energy and work function", "of": {"face": "(0 0 0 1)", "terminations": ["BiO2 (out of Bi3O6), with Ca5O6 at 1.70 Å beneath it as cut", "Bi2O4 (out of Bi3O6), with Ca5O6 at 1.70 Å beneath it as cut"]}, "method": {"name": "r²SCAN on a slab", "program": "dft", "known_error": "In our r²SCAN tests, work functions were 0.2 eV too low on average and up to 0.7 (37 faces of 16 crystals), and five elements' mean surface energies within 21% of measurement; compounds' are untested."}, "notes": ["The surface stress is rough: in our test on one face of a metal, it went from 0.8 to 1.9 N/m with the mesh and the thickness.", "The cut shares one plane's atoms unevenly between the two sides, and a face that ends in a whole plane can have very different values.", "The cut breaks 14.8 Ca–O (2.46 to 2.51 Å) and 7.4 Bi–O (2.16 to 2.21 Å) bonds per nm², for the two new faces together.", "The slab's two sides differ, so its energy and stress are their means, and any pair of numbers is in the order of the terminations.", "The slab is bare and stoichiometric. A learned potential (PET-OMat) chose its cut and starting positions, from which r²SCAN relaxed it, with its middle held. A reconstruction may have been missed, and no other thickness was tried.", "The values leave out spin–orbit coupling."], "caution": "The crystal's structure or ground state is in some doubt; see the notes after the results.", "structure": {"cell": {"a": 9.691, "c": 3.401}, "sites": [["Ca", "2c", "1/3", "2/3", 0], ["Ca", "3f", 0.2857, 0, 0], ["Bi", "3g", 0.6618, 0, 0.5], ["O", "3f", 0.5239, 0, 0], ["O", "3f", 0.807, 0, 0], ["O", "6k", 0.1989, 0.4489, 0.5]], "relaxed_in": "r²SCAN", "starting_structure": "a guess, made by putting other elements into another crystal's structure, and relaxing or resizing it with learned potentials", "slab": {"atoms": 80, "thickness_A": 13.6, "surface_cell": {"a": 9.69, "b": 9.69, "gamma": 120.0}}}, "values": {"mean_surface_energy_J_per_m2": 0.99, "work_function_eV": [4.82, 5.23], "mean_tensile_surface_stress_averaged_over_directions_N_per_m": 0.7, "outer_atoms_move_out_from_slab_middle_A": [{"Bi": -0.07, "O": -0.38}, {"Bi": -0.09, "O": -0.27}]}, "ground_state": {"method": "r²SCAN", "program": "dft", "energy_above_hull_meV_per_atom": 7, "magnetic_order": "none"}, "notes_on_the_results": {"notes": ["Another cut of this face gives 1.1 J/m², as the mean of its two sides.", "The remaining notes are on the crystal's structure and ground state.", "By the formula's charges, its Bi has a partly filled s shell, so in the real crystal those ions may split into two valences and open a gap. In our tests BaBiO₃, SrBiO₃ and BiO₂ were metals with one Bi site, but had gaps in lower forms with two."]}, "run_times": {"this_property": ["The learned potential PET-OMat, first guess at the structure, which DFT may not use (20 atoms): 13 s on 4 vCPUs (AMD EPYC).", "The learned potential PET-OMat, screening and relaxations of candidate slabs, 4 runs: from 59 s (at most 112 atoms, 1 face) to 5.1 min (at most 112 atoms, 8 faces) on 16 vCPUs (AMD EPYC), summing to 11 min.", "r²SCAN relaxation in a fixed cell, 4 runs (cell with vacuum): from 51 s (80 atoms, 16 k-points, 5 steps) to 1.9 min (60 atoms, 33 k-points, 8 steps) on 16 vCPUs (AMD EPYC), summing to 5.3 min.", "r²SCAN single point, 7 runs: from 21 s (20 atoms, 720 k-points) to 2.1 min (80 atoms, 36 k-points, cell with vacuum) on 16 vCPUs (AMD EPYC), summing to 8.6 min.", "Together these used 6.8 vCPU-hours.", "These runs were for 4 cuts of its faces together."]}}